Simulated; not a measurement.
{"series": "adsorption of a growth species, as the crystal changes (reaction: As₂(g) → As₂*; face: (001)-β2(2×4); cover: none)", "what_changes": "the crystal", "about": "These values are gathered from the members' own records, and the series may have further members that aren't given here. A pair of members is compared in the methods that have both. The methods disagree on it if two put it in opposite orders, each by more than any stated margin, and it's otherwise too close to tell if one is within that margin. Signs are counted likewise. A percentage is null where the mean size is within the margin. Agreement between methods doesn't show that they're right.", "quantities": [{"quantity": "the adsorption energy, in eV", "methods_and_checks": ["Plane-wave PAW DFT on slabs in the DFT code, with no zero-point terms. A learned potential proposed the structures, r²SCAN+rVV10 converged them, and any other method is a single point on those. This sort of step hasn't been checked against measurements. Where 17 of our saddles' energies from the gas were set against experiments, mostly for small molecules on silicon and metals, r²SCAN+rVV10 was off by 0.38 eV on average (70% of their mean size), and too low in 16. On the same structures the error was 0.30 eV (55%) in rev-vdW-DF2, 0.28 eV (51%) in RPBE. RPBE has no dispersion term, so can put a state that dispersion binds, as it does a large adsorbed molecule, far too high. The methods' agreement is therefore also counted without it."], "members": [{"member": "GaAs", "note": "Its own record lists a doubt. It opens a bond of the surface's as it binds.", "r²SCAN+rVV10": -2.15, "HSE06-D3(BJ)": -2.48, "rev-vdW-DF2": -1.83, "RPBE": -1.13, "ωB97M-V": -1.94}, {"member": "InAs", "note": "Its own record lists a doubt. It opens a bond of the surface's as it binds.", "r²SCAN+rVV10": -2.0, "HSE06-D3(BJ)": -2.34, "rev-vdW-DF2": -1.69, "RPBE": -1.08}], "agreement": {"margin": 0.03, "all methods but RPBE": {"on_each_member's_sign": {"agree": 2, "disagree": 0}, "on_each_pair's_order": {"agree": 1, "disagree": 0}}, "all methods": {"on_each_member's_sign": {"agree": 2, "disagree": 0}, "on_each_pair's_order": {"agree": 1, "disagree": 0}}, "HSE06-D3(BJ) against r²SCAN+rVV10": {"on_each_member's_sign": {"agree": 2, "disagree": 0}, "on_each_pair's_order": {"agree": 1, "disagree": 0}, "mean_difference": -0.335, "mean_absolute_difference_as_percent_of_the_mean_size": 16.1, "mean_absolute_difference_in_changes_between_members_as_percent_of_their_mean_size": 6.7}, "rev-vdW-DF2 against r²SCAN+rVV10": {"on_each_member's_sign": {"agree": 2, "disagree": 0}, "on_each_pair's_order": {"agree": 1, "disagree": 0}, "mean_difference": 0.315, "mean_absolute_difference_as_percent_of_the_mean_size": 15.2, "mean_absolute_difference_in_changes_between_members_as_percent_of_their_mean_size": 6.7}, "RPBE against r²SCAN+rVV10": {"on_each_member's_sign": {"agree": 2, "disagree": 0}, "on_each_pair's_order": {"agree": 1, "disagree": 0}, "mean_difference": 0.97, "mean_absolute_difference_as_percent_of_the_mean_size": 46.7, "mean_absolute_difference_in_changes_between_members_as_percent_of_their_mean_size": 66.7}}}]}